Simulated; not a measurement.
{"material": "amorphous SiO₂/largely crystalline HfO₂ with an oxide layer of Rb", "family": "dipole layers between amorphous silica and largely crystalline hafnia", "design": {"dopant": "Rb", "codopant": null, "share": 50}, "added_cations_1e14_per_cm2": {"Rb": 7.26}, "method": "Learned potentials made this structure. NEP89 quenched the two films, and PET-MAD relaxed them, and then, with every mass set to 25 u, melted the middle of the stack at 5000 K, held it at 3200 K for 4.5 ps, cooled it to 1400 K in 9 ps and then to 100 K, and relaxed it. r²SCAN at 500 eV (PAW, Γ point, dipole correction) then relaxed it for up to 12 steps, towards 0.12 eV/Å. Atoms tagged 0 stayed where the potentials put them, and those tagged 2 moved as one body. The undoped stacks' and crystalline oxides' values were calculated beforehand in the DFT code, with the same PAW files. A threshold shift is the vacuum step of a blank, which is the same stack with a layer of HfO₂, less this stack's.", "check_against_measurements": "This method missed its check: for six elements, differences between mean shifts were 0.32 V off, where 0.25 was allowed and predicting no change gives 0.44. That supports a large change's direction, and not its size. The other quantities are unchecked. No measured shift was compared for Rb.", "limits": "There is no silicon channel, gate metal or fixed charge, and the layer was put at the interface by hand. The potentials have no explicit long-range electrostatics. PET-MAD's energies favour large dipoles more than r²SCAN's do, so it probably exaggerates differences between layers. The slab's free faces can set its gap. The melt's height is fixed by an assumed volume for each oxide, which the added thickness mostly repeats.", "note": "This is one small glass. Its step scatters from glass to glass by 0.6 to 1.2 V, depending on the layer, so only the mean of many is a prediction. A state's shares are as the DFT code divides it among the atoms, and another division would give other shares.", "zero_of_the_shifts": "The blank only adds HfO₂ to HfO₂, which should shift nothing, yet its vacuum step lies 0.26 ± 0.05 V from that of the stack with no layer, for an unknown cause. So the zero of these shifts is unsure by about that much, and those from the blank were mostly more negative than the measured ones.", "threshold_shift_of_all_cells_V": {"mean": -2.166, "standard_error": 0.126, "cells": 112, "mean_from_the_stack_with_no_layer": -1.906}, "r2SCAN": {"vacuum_step_hafnia_less_silica_eV": 1.454, "slab_gap_eV": 2.677, "highest_filled_state_shares": {"O": 0.95, "Si": 0.0, "Hf": 0.05, "Rb": 0.0}, "lowest_empty_state_shares": {"O": 0.67, "Si": 0.17, "Hf": 0.0, "Rb": 0.15}, "threshold_shift_V": -3.377, "largest_force_left_eV_per_angstrom": 0.453, "dopants": {"Rb": {"effective_coordination_number": 4.6, "oxygen_bond_angstrom": 2.83, "share_of_its_oxygens_on_Si": 0.37, "share_of_its_oxygens_on_Hf": 0.63}}, "Si_O_Si_bridges": 48, "oxygens_on_one_Si": 1, "O_O_bonds": 0}, "structure_from_the_learned_potentials": {"cell_angstrom": [10.5, 10.5, 29.0], "elements": "O O O O O Si O Si O O O O Si O Si O Si O Si O O O O Si O Si Si Si O Si O O O Si O Si Si O Si Si O O Si O O Si O Si O O O O O O O Si Si O O O O Si O O O O O O Si O O Si O O O O Hf O Hf Hf Hf Hf O O O O O O O Hf O O O O O O Hf O Hf Hf O O O O O O Hf O O O O Hf O Hf O O O Hf O Hf O O O O Hf O O O O O Hf Hf Hf O O Hf Hf O O Hf O Hf Hf Hf Rb O O Rb Rb O Rb O Rb Rb Rb Rb", "tags": "111010001010100110011111111010010001111111010010001100111010000001000010112111222221212221211121221211112122112121212222221122122212111112112112111111111111", "positions_angstrom": [[3.96, 2.019, 9.855], [2.654, 7.772, 9.744], [5.98, 5.681, 11.286], [7.817, 4.798, 7.783], [0.212, 4.21, 11.854], [1.522, 1.25, 6.033], [5.402, 3.393, 7.526], [4.64, 0.647, 6.164], [6.28, 10.14, 12.735], [2.52, 8.545, 5.213], [4.185, 4.749, 9.552], [1.077, 5.396, 6.513], [4.313, 0.573, 9.18], [9.558, 6.74, 7.745], [8.636, 4.002, 6.627], [9.458, 1.025, 9.176], [3.02, 7.744, 11.322], [3.071, 0.876, 5.919], [10.462, 2.067, 8.386], [4.182, 8.753, 11.79], [1.733, 8.16, 12.227], [7.705, 6.754, 9.681], [4.132, 0.938, 12.243], [9.851, 5.397, 11.17], [10.241, 1.559, 11.594], [0.205, 8.283, 11.608], [5.052, 10.132, 11.772], [1.106, 8.886, 5.93], [0.091, 6.799, 10.908], [4.436, 5.568, 5.531], [0.708, 10.421, 5.47], [0.738, 2.873, 9.577], [4.964, 9.688, 5.53], [10.241, 6.297, 6.325], [1.336, 2.779, 5.427], [7.919, 9.349, 12.704], [4.509, 5.094, 11.099], [7.167, 7.963, 12.039], [3.682, 2.278, 11.456], [9.676, 0.31, 10.672], [3.447, 6.193, 11.664], [8.462, 5.63, 11.974], [2.011, 4.146, 6.059], [0.205, 9.547, 10.542], [1.316, 8.785, 7.557], [4.153, 4.334, 8.011], [2.15, 2.547, 11.808], [5.995, 3.208, 6.002], [0.04, 7.7, 5.547], [4.352, 5.691, 7.152], [9.444, 4.834, 9.699], [9.564, 8.523, 12.658], [7.597, 3.036, 5.896], [9.241, 5.176, 5.658], [2.946, 10.238, 9.097], [0.698, 2.797, 11.188], [7.318, 6.593, 11.279], [9.753, 3.099, 7.368], [8.116, 9.73, 14.222], [5.626, 4.54, 5.137], [3.855, 8.33, 7.452], [4.02, 8.399, 5.822], [4.667, 7.1, 5.086], [5.421, 1.825, 5.398], [1.115, 1.322, 7.578], [5.395, 10.412, 10.187], [2.792, 3.655, 7.413], [5.012, 0.698, 7.748], [2.661, 8.774, 8.474], [3.067, 4.83, 5.017], [4.491, 3.638, 11.847], [8.626, 5.834, 8.713], [5.768, 0.355, 20.348], [9.104, 1.639, 16.513], [2.233, 1.997, 23.981], [3.391, 5.176, 17.994], [4.119, 9.504, 19.881], [9.204, 5.496, 20.321], [7.483, 8.395, 23.554], [2.231, 5.808, 22.459], [0.482, 8.396, 23.557], [0.483, 3.144, 23.556], [7.483, 6.922, 22.166], [7.377, 0.268, 18.298], [0.482, 9.646, 21.972], [10.144, 3.142, 18.795], [0.483, 1.673, 22.167], [5.734, 7.25, 23.98], [0.483, 4.396, 21.974], [7.477, 9.341, 19.732], [9.23, 9.689, 23.928], [2.456, 8.35, 19.689], [2.281, 5.699, 20.312], [7.963, 8.252, 18.004], [9.232, 1.997, 23.98], [5.682, 3.939, 18.328], [3.983, 8.394, 23.558], [7.482, 1.672, 22.166], [5.889, 1.685, 18.624], [5.732, 5.808, 22.458], [4.569, 4.469, 15.18], [2.055, 3.194, 19.91], [5.668, 5.446, 20.358], [0.395, 8.206, 18.198], [2.232, 7.248, 23.983], [3.92, 0.18, 18.286], [5.732, 0.559, 22.456], [9.232, 7.248, 23.982], [9.286, 0.262, 20.242], [8.01, 5.502, 18.055], [3.98, 4.394, 21.975], [0.505, 9.512, 19.816], [7.482, 9.645, 21.97], [2.153, 6.963, 18.253], [3.98, 9.644, 21.973], [4.194, 2.411, 19.463], [2.23, 9.69, 23.931], [2.232, 0.559, 22.457], [0.483, 6.922, 22.167], [9.232, 0.56, 22.455], [5.732, 1.999, 23.981], [5.732, 4.44, 23.933], [9.26, 8.239, 20.234], [7.588, 2.585, 19.356], [7.482, 3.144, 23.557], [3.983, 1.672, 22.168], [0.496, 5.705, 18.196], [3.982, 6.921, 22.17], [7.48, 4.395, 21.973], [2.229, 4.439, 23.933], [7.345, 4.535, 19.61], [9.233, 5.809, 22.458], [9.176, 1.472, 18.407], [2.556, 2.474, 16.916], [2.887, 7.723, 16.667], [4.279, 3.555, 16.775], [3.932, 4.394, 19.808], [9.232, 4.438, 23.93], [2.207, 0.291, 20.391], [2.372, 1.584, 18.744], [5.733, 9.69, 23.93], [0.551, 4.488, 19.852], [9.296, 6.966, 18.679], [3.982, 3.144, 23.558], [6.361, 9.626, 16.119], [0.61, 0.474, 18.344], [8.309, 10.374, 11.363], [7.064, 2.582, 9.896], [2.704, 6.162, 14.508], [5.428, 1.862, 16.666], [10.122, 9.578, 15.869], [5.683, 8.371, 19.538], [5.737, 6.643, 17.177], [0.076, 3.812, 16.17], [3.079, 10.452, 15.694], [7.255, 2.033, 14.538]]}, "structure_after_r2SCAN": {"cell_angstrom": [10.5, 10.5, 29.0], "elements": "O O O O O Si O Si O O O O Si O Si O Si O Si O O O O Si O Si Si Si O Si O O O Si O Si Si O Si Si O O Si O O Si O Si O O O O O O O Si Si O O O O Si O O O O O O Si O O Si O O O O Hf O Hf Hf Hf Hf O O O O O O O Hf O O O O O O Hf O Hf Hf O O O O O O Hf O O O O Hf O Hf O O O Hf O Hf O O O O Hf O O O O O Hf Hf Hf O O Hf Hf O O Hf O Hf Hf Hf Rb O O Rb Rb O Rb O Rb Rb Rb Rb", "tags": "111010001010100110011111111010010001111111010010001100111010000001000010112111222221212221211121221211112122112121212222221122122212111112112112111111111111", "positions_angstrom": [[3.925, 2.03, 9.838], [2.689, 7.787, 9.761], [5.957, 5.679, 11.232], [7.817, 4.798, 7.783], [-0.051, 3.946, 11.88], [1.522, 1.25, 6.033], [5.402, 3.393, 7.526], [4.64, 0.647, 6.164], [6.332, 10.188, 12.693], [2.52, 8.545, 5.213], [4.09, 4.77, 9.543], [1.077, 5.396, 6.513], [4.338, 0.587, 9.186], [9.558, 6.74, 7.745], [8.636, 4.002, 6.627], [9.513, 0.967, 9.178], [3.023, 7.758, 11.362], [3.071, 0.876, 5.919], [10.462, 2.067, 8.386], [4.185, 8.767, 11.836], [1.728, 8.198, 12.225], [7.727, 6.771, 9.676], [4.158, 0.977, 12.21], [9.808, 5.27, 11.2], [10.485, 1.3, 11.545], [0.204, 8.148, 11.639], [5.062, 10.136, 11.789], [1.106, 8.886, 5.93], [0.199, 6.596, 11.097], [4.436, 5.568, 5.531], [0.708, 10.421, 5.47], [0.738, 2.861, 9.582], [4.964, 9.688, 5.53], [10.241, 6.297, 6.325], [1.336, 2.779, 5.427], [7.903, 9.259, 12.749], [4.48, 5.113, 11.064], [7.114, 7.937, 12.011], [3.684, 2.301, 11.431], [9.732, 0.162, 10.611], [3.449, 6.198, 11.69], [8.403, 5.57, 11.95], [2.011, 4.146, 6.059], [0.125, 9.306, 10.454], [1.316, 8.785, 7.557], [4.153, 4.334, 8.011], [2.176, 2.681, 11.807], [5.995, 3.208, 6.002], [0.04, 7.7, 5.547], [4.352, 5.691, 7.152], [9.478, 4.855, 9.676], [9.522, 8.371, 12.649], [7.597, 3.036, 5.896], [9.241, 5.176, 5.658], [2.956, 10.249, 9.07], [0.708, 2.685, 11.181], [7.298, 6.577, 11.25], [9.753, 3.099, 7.368], [8.03, 9.445, 14.314], [5.626, 4.54, 5.137], [3.855, 8.33, 7.452], [4.02, 8.399, 5.822], [4.667, 7.1, 5.086], [5.421, 1.825, 5.398], [1.115, 1.322, 7.578], [5.383, 10.391, 10.194], [2.792, 3.655, 7.413], [5.012, 0.698, 7.748], [2.661, 8.774, 8.474], [3.067, 4.83, 5.017], [4.507, 3.665, 11.842], [8.626, 5.834, 8.713], [6.408, -0.897, 20.701], [9.889, 0.358, 16.896], [2.868, 0.67, 24.37], [4.06, 3.81, 18.415], [4.717, 8.246, 20.24], [9.889, 4.11, 20.681], [8.118, 7.067, 23.943], [2.866, 4.481, 22.847], [1.117, 7.068, 23.945], [1.118, 1.817, 23.945], [8.118, 5.594, 22.555], [8.074, -1.032, 18.627], [1.117, 8.319, 22.36], [11.296, 1.553, 19.146], [1.118, 0.346, 22.555], [6.368, 5.922, 24.369], [1.118, 3.069, 22.362], [8.133, 8.026, 20.084], [9.865, 8.361, 24.316], [3.106, 7.013, 20.003], [2.901, 4.386, 20.668], [8.623, 6.927, 18.34], [9.866, 0.67, 24.368], [6.41, 2.615, 18.791], [4.618, 7.067, 23.946], [8.116, 0.345, 22.554], [6.654, 0.43, 19.098], [6.367, 4.481, 22.847], [5.354, 3.028, 15.623], [2.815, 1.881, 20.566], [6.307, 4.17, 20.751], [1.042, 6.82, 18.514], [2.867, 5.921, 24.371], [4.387, -1.159, 18.648], [6.366, -0.768, 22.844], [9.867, 5.92, 24.37], [9.943, -1.089, 20.593], [8.672, 4.151, 18.429], [4.615, 3.067, 22.364], [1.162, 8.128, 20.191], [8.117, 8.318, 22.359], [2.784, 5.574, 18.62], [4.615, 8.317, 22.362], [4.792, 1.122, 19.629], [2.865, 8.362, 24.319], [2.866, -0.768, 22.845], [1.118, 5.595, 22.556], [9.867, -0.768, 22.844], [6.367, 0.671, 24.37], [6.366, 3.113, 24.321], [9.896, 6.876, 20.59], [8.439, 1.326, 19.71], [8.117, 1.817, 23.945], [4.617, 0.345, 22.556], [1.141, 4.303, 18.582], [4.617, 5.594, 22.559], [8.115, 3.068, 22.362], [2.864, 3.112, 24.322], [8.001, 3.251, 20.039], [9.868, 4.482, 22.846], [9.933, 0.123, 18.79], [3.175, 1.176, 17.325], [3.546, 6.247, 16.999], [4.925, 2.178, 17.264], [4.583, 3.066, 20.25], [9.867, 3.11, 24.318], [2.802, -1.027, 20.767], [2.869, 0.368, 19.201], [6.368, 8.363, 24.318], [1.258, 3.126, 20.276], [9.953, 5.618, 19.038], [4.617, 1.817, 23.946], [6.547, 8.514, 16.505], [1.262, -1.011, 18.662], [8.41, 10.314, 11.442], [7.272, 2.38, 12.324], [3.925, 4.988, 14.754], [6.13, 0.552, 17.17], [9.954, 8.225, 16.214], [6.315, 7.137, 19.873], [6.367, 5.344, 17.718], [0.913, 2.51, 16.552], [2.873, 8.868, 16.452], [7.966, 1.365, 15.456]]}, "run_times": ["melt and quench of 2 cells with the learned potential PET-MAD, 64 runs (156 atoms): 2,021 to 5,232 s each on 4 vCPUs (AMD EPYC, Intel Xeon).", "r²SCAN relaxation, 121 runs (156 atoms): 140 to 1,164 s each on 16 vCPUs (AMD EPYC, Intel Xeon).", "HSE06 single point, 4 runs (156 atoms): 389 to 1,005 s each on 16 vCPUs (AMD EPYC, Intel Xeon)."]}